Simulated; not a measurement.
{"formula": "CsYMgCl6", "space_group": "P312", "property": "band gap", "method": {"name": "HSE06, without phonons or spin–orbit coupling, but for the values that name the coupling", "program": "dft"}, "structure": {"cell": {"a": 6.69, "c": 7.658}, "sites": [["Cs", "1a", 0, 0, 0], ["Y", "1d", "1/3", "2/3", 0.5], ["Mg", "1f", "2/3", "1/3", 0.5], ["Cl", "6l", 0.3797, 0.0145, 0.3079]], "relaxed_in": "r²SCAN+rVV10", "starting_structure": "a calculated one from the Alexandria database"}, "values": {"band_gap_eV": 6.69, "gap_type": "indirect, but nearly direct", "valence_top_at": "L", "conduction_bottom_at": "Γ", "least_direct_gap_eV": 6.72, "least_direct_gap_at": "Γ", "band_gap_with_spin_orbit_eV": 6.67}, "ground_state": {"method": "r²SCAN+rVV10", "program": "dft", "energy_above_hull_meV_per_atom": 40, "band_gap_eV": 5.81, "magnetic_order": "none"}, "notes_on_the_results": {"notes": ["The gap with spin–orbit coupling is HSE06's, less the 0.02 eV that the coupling takes from the gap in r²SCAN on this structure."], "on_the_method": {"known_error": "In our tests on 19 halides to which it gave over 6 eV, HSE06 was 2 eV narrower than the measured gap on average."}}, "run_times": {"this_property": ["HSE06 single point with band energies (9 atoms, 3×3×3 k-mesh, bands at 5 k-points): 19 s on 16 vCPUs (Intel Xeon).", "r²SCAN single point, 2 runs (9 atoms): 9 s (48 k-points) and 9 s (150 k-points) on 4 vCPUs.", "r²SCAN single point with band energies, 2 runs (9 atoms, 48 k-points): 8 s (bands at 20 k-points) and 12 s (bands at 35 k-points) on 4 vCPUs (AMD EPYC).", "r²SCAN+SOC single point with band energies (9 atoms, 48 k-points, with a search for the band edges over many further k-points): 31 s on 16 vCPUs (Intel Xeon).", "Together these used 16 vCPU-minutes.", "Of these, the runs added for a study of the band edges with spin–orbit coupling (methods run: r²SCAN, r²SCAN+SOC) used 11 vCPU-minutes.", "A calculation may also rest on runs that weren't added for it."]}}